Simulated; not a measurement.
{"material": "Fm-3m Rh₂P(111) on P-3m1 PtSe₂(0001)", "family": "joints between two conductors", "design": {"substrate": "PtSe2", "film": "Rh2P", "fit": 1}, "method": "One abrupt interface between two stoichiometric slabs in vacuum, at 0 K, with the film strained to the substrate. Indices are on the axes of each space group's standard setting. Each crystal was relaxed beforehand in r²SCAN+rVV10 in VASP. The learned potential PET-MAD ranked its faces and endings, and with D3 chose the arrangement, and but for magnetic metals and some other magnets set the film's thinning and inner displacements and each slab's far face, which DFT holds as they are. r²SCAN+rVV10 in our DFT code (PAW, 480 eV, dipole correction) relaxed up to 6 Å on each side of the interface, and the same atoms of each slab alone, for up to three pairs of endings. The values are those of the pair with the highest work of separation less the cost of its two cuts, which is the potential's less what the bare slabs gain in DFT.", "check_against_measurements": {"summary": "The works were compared with published values for 30 pairs. The 6 pairs of solid elements, whose values rest on estimated surface energies, were 0.27 J/m² off (root mean square), but the 24 of a metal on a carbide, nitride or boride, mostly measured as liquid drops and then raised by 28% (the median by which the solid metals' calculated surface energies exceed their liquids' measured surface tensions), were 1.3 J/m² too high on average, and their differences hardly beat predicting none (1.15 against 1.26 J/m²). The work functions of 41 faces, nearly all of elements, were 0.31 eV off, and 0.11 eV too low on average. Works between other compounds, and the distance, are unchecked. About a fifth of the library was added after this comparison: most of its magnets, ordered alloys and semimetals, every crystal of over 24 atoms, and those with Pr, Nd or a noble gas.", "properties": {"work of separation": {"bar": "missed, with an error in a change of 1.18 J/m², against a bar of 0.45 and 1.44 for predicting no change", "least_change_taken_as_resolved": "1.45 J/m²"}, "contact potential": {"bar": "missed, with an error in a change of 0.41 eV, against a bar of 0.30 and 0.82 for predicting no change", "least_change_taken_as_resolved": "0.45 eV"}}}, "warnings": ["Nothing tests whether the two crystals would react, or whether this interface could be grown. Other faces, endings or oxygen contents can give very different values."], "caution": "Some of these results are doubtful; see the notes after them.", "substrate": {"formula": "PtSe2", "space_group": "P-3m1", "lattice_lengths_A": [3.73, 3.73, 5.346], "face": "(0001)", "cells_in_the_ending": 1, "outer_planes_before_relaxing": "Se, Pt at 1.3 Å, Se at 2.6 Å", "bare_work_function_eV": 4.95}, "film": {"formula": "Rh2P", "space_group": "Fm-3m", "lattice_lengths_A": [5.498, 5.498, 5.498], "face": "(111)", "cells_in_the_ending": 1, "outer_planes_before_relaxing": "Rh, P at 0.8 Å, Rh at 1.6 Å", "note": "The lattice lengths are the unstrained crystal's, and the bare levels the strained film's.", "bare_work_function_eV": 4.64}, "fit": "1 cell of Rh₂P(111) on 1 of PtSe₂(0001), with [01-1] along [11-20], in 12.1 Å² and 21 atoms; the film is strained by −4.0% and −4.0% in the plane and +6.0% along its normal", "values": {"work_of_separation_J_per_m2": 1.6, "shortest_distance_across_A": 2.43, "contact_potential_eV": -0.31}, "standard_errors": {}, "definitions": {"work_of_separation_J_per_m2": "The energy to part the interface into two relaxed slabs, with the film still strained.", "shortest_distance_across_A": "The shortest distance between an atom of the substrate and one of the film.", "contact_potential_eV": "The film's work function less the substrate's, on the bare faces that join."}, "search": ["the learned potential PET-MAD, with D3's dispersion, relaxed 32 placings, and has a work of separation of 1.74 J/m² for this one", "PtSe₂ ends, before relaxing and in one cell of its face, in Se, Pt at 1.3 Å, Se at 2.6 Å", "Rh₂P ends, before relaxing and in one cell of its face, in Rh, P at 0.8 Å, Rh at 1.6 Å"], "other_endings": [], "bonding": "shortest distance across 2.43 Å (Rh–Se, the film's atom first); contacts within 1.17 times their covalent radii and 0.7 Å of both atoms' shortest: Rh–Se 8.3 per nm² at 2.43 Å", "structure": {"cell_A": [[3.73, 0.0, 0.0], [-1.865, 3.231, 0.0], [0.0, 0.0, 40.96]], "symbols": "Se Pt Se Se Pt Se Se Pt Se Rh P Rh Rh P Rh Rh P Rh Rh P Rh", "substrate_atoms": 9, "positions_from_the_learned_potential_A": [[1.87, 1.08, 6.81], [-1.86, 3.23, 8.12], [0.0, 2.15, 9.4], [1.87, 1.08, 12.1], [0.0, 0.0, 13.41], [0.0, 2.15, 14.71], [1.87, 1.07, 17.39], [1.87, 3.22, 18.69], [0.0, 2.14, 19.99], [1.88, 1.06, 34.15], [-1.85, 3.22, 33.32], [0.01, 2.14, 32.46], [-1.85, 3.21, 30.82], [0.01, 2.14, 29.97], [1.88, 1.06, 29.12], [0.01, 2.14, 27.48], [1.88, 1.06, 26.63], [-1.85, 3.21, 25.78], [1.88, 1.06, 24.15], [-1.85, 3.21, 23.27], [0.01, 2.13, 22.4]], "relaxed_positions_A": [[1.87, 1.08, 6.81], [-1.86, 3.23, 8.12], [0.0, 2.15, 9.4], [1.87, 1.08, 12.1], [0.0, 0.0, 13.41], [0.0, 2.15, 14.71], [1.88, 1.06, 17.35], [1.88, 3.22, 18.65], [0.01, 2.14, 19.97], [1.87, 1.07, 34.18], [-1.86, 3.22, 33.36], [0.01, 2.14, 32.49], [-1.86, 3.22, 30.86], [0.0, 2.14, 30.01], [1.87, 1.07, 29.16], [0.01, 2.14, 27.5], [1.87, 1.06, 26.64], [-1.86, 3.22, 25.79], [1.87, 1.06, 24.12], [-1.86, 3.22, 23.25], [0.01, 2.14, 22.4]], "largest_force_eV_per_A": 0.014}, "notes_on_the_results": {"warnings": ["The calculated cell of PtSe₂ differs in shape from its measured one by over 5%, so the fit and the strains may not be the real crystal's."]}, "run_times": ["structure search with the learned potential PET-MAD and D3 (21 atoms): 58 s on 16 vCPUs (AMD EPYC).", "r²SCAN+rVV10 relaxation of a slab in our DFT code, 3 runs (9 to 21 atoms): 14 to 65 s each on 16 vCPUs (Intel Xeon).", "r²SCAN+rVV10 single point of a slab in our DFT code, 3 runs (9 to 21 atoms): 13 to 62 s each on 16 vCPUs (AMD EPYC, Intel Xeon)."]}